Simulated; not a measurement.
{"material": "amorphous SiO₂/largely crystalline HfO₂ with an oxide layer of 75% Na and 25% Ti", "family": "dipole layers between amorphous silica and largely crystalline hafnia", "design": {"dopant": "Ti", "codopant": "Na", "share": 75}, "added_cations_1e14_per_cm2": {"Na": 5.44, "Ti": 1.81}, "method": "Learned potentials made this structure. NEP89 quenched the two films, and PET-MAD relaxed them, and then, with every mass set to 25 u, melted the middle of the stack at 5000 K, held it at 3200 K for 4.5 ps, cooled it to 1400 K in 9 ps and then to 100 K, and relaxed it. r²SCAN at 500 eV (PAW, Γ point, dipole correction) then relaxed it for up to 12 steps, towards 0.12 eV/Å. Atoms tagged 0 stayed where the potentials put them, and those tagged 2 moved as one body. The undoped stacks' and crystalline oxides' values were calculated beforehand in the DFT code, with the same PAW files. A threshold shift is the vacuum step of a blank, which is the same stack with a layer of HfO₂, less this stack's.", "check_against_measurements": "This method missed its check: for six elements, differences between mean shifts were 0.32 V off, where 0.25 was allowed and predicting no change gives 0.44. That supports a large change's direction, and not its size. The other quantities are unchecked. No measured shift was compared for Na. Measured with Ti alone, in other stacks: about +0.25 V for 1 nm of its oxide (Maeng et al., Applied Physics Letters 96, 082905, 2010).", "limits": "There is no silicon channel, gate metal or fixed charge, and the layer was put at the interface by hand. The potentials have no explicit long-range electrostatics. PET-MAD's energies favour large dipoles more than r²SCAN's do, so it probably exaggerates differences between layers. The slab's free faces can set its gap. The melt's height is fixed by an assumed volume for each oxide, which the added thickness mostly repeats.", "note": "This is one small glass. Its step scatters from glass to glass by 0.6 to 1.2 V, depending on the layer, so only the mean of many is a prediction. A state's shares are as the DFT code divides it among the atoms, and another division would give other shares.", "zero_of_the_shifts": "The blank only adds HfO₂ to HfO₂, which should shift nothing, yet its vacuum step lies 0.26 ± 0.05 V from that of the stack with no layer, for an unknown cause. So the zero of these shifts is unsure by about that much, and those from the blank were mostly more negative than the measured ones.", "threshold_shift_of_all_cells_V": {"mean": -1.309, "standard_error": 0.075, "cells": 128, "mean_from_the_stack_with_no_layer": -1.045}, "r2SCAN": {"vacuum_step_hafnia_less_silica_eV": -1.12, "slab_gap_eV": 2.872, "highest_filled_state_shares": {"Si": 0.0, "O": 0.92, "Hf": 0.06, "Ti": 0.01, "Na": 0.02}, "lowest_empty_state_shares": {"Si": 0.01, "O": 0.19, "Hf": 0.0, "Ti": 0.79, "Na": 0.0}, "threshold_shift_V": -0.485, "largest_force_left_eV_per_angstrom": 0.726, "dopants": {"Na": {"effective_coordination_number": 4.28, "oxygen_bond_angstrom": 2.359, "share_of_its_oxygens_on_Si": 0.55, "share_of_its_oxygens_on_Hf": 0.64}, "Ti": {"effective_coordination_number": 4.18, "oxygen_bond_angstrom": 1.84, "share_of_its_oxygens_on_Si": 0.62, "share_of_its_oxygens_on_Hf": 0.38}}, "Si_O_Si_bridges": 41, "oxygens_on_one_Si": 14, "O_O_bonds": 0}, "structure_from_the_learned_potentials": {"cell_angstrom": [10.5, 10.5, 29.0], "elements": "Si Si O O Si O O Si O Si Si Si O O O O Si Si O O O O Si O O O O O Si O Si O O O O O Si O Si O Si O O O O O O O O O Si O Si Si Si Si O Si O O O O O Si Si O O O O O O Si O Hf O Hf O O O O O O O O O Hf O Hf Hf O O O O O O Hf Hf O Hf Hf O O O O O O Hf Hf O Hf Hf Hf O O Hf O Hf O O Hf O Hf O O Hf Hf O Hf O O O O O O Hf O O O O Hf O Hf O O O Ti O Ti Na Na Na Na O O O O Na O Na", "tags": "011000010001101000101101010110100101011010111000000101110001111011010101222121111121211212211212111121122221112122212222222212112221112211221111111111111111111", "positions_angstrom": [[4.136, 7.156, 6.633], [8.152, 9.325, 16.749], [9.782, 4.618, 13.94], [8.192, 3.64, 8.951], [0.783, 10.255, 6.285], [3.46, 0.611, 9.317], [5.888, 6.121, 8.852], [4.155, 6.392, 11.946], [10.328, 5.417, 8.23], [1.398, 2.364, 6.778], [1.23, 7.497, 6.204], [6.468, 4.168, 14.712], [8.921, 6.878, 12.528], [1.045, 3.868, 6.354], [2.747, 2.702, 10.569], [9.166, 0.664, 9.15], [3.33, 0.616, 7.71], [4.938, 7.411, 9.248], [5.032, 6.237, 13.254], [4.761, 0.127, 7.17], [6.107, 3.669, 13.19], [1.866, 3.714, 14.583], [5.347, 4.935, 7.829], [3.323, 0.304, 11.92], [4.253, 4.158, 8.739], [5.884, 1.07, 12.724], [7.31, 9.97, 7.386], [1.53, 6.617, 10.013], [9.429, 8.057, 11.451], [4.71, 5.647, 6.514], [8.615, 3.35, 10.501], [0.608, 2.029, 8.159], [0.932, 1.259, 5.649], [1.108, 0.647, 10.436], [3.703, 7.352, 8.192], [3.857, 4.995, 11.209], [5.804, 9.42, 7.454], [5.288, 2.848, 10.798], [9.6, 5.391, 12.536], [8.168, 1.87, 7.004], [0.03, 1.474, 9.563], [9.794, 10.191, 6.881], [8.361, 0.014, 15.702], [7.396, 7.995, 16.127], [2.763, 7.055, 12.409], [0.265, 6.257, 5.761], [1.03, 7.616, 7.833], [5.348, 8.243, 6.386], [2.071, 10.156, 7.303], [5.714, 8.797, 8.958], [7.937, 3.423, 7.378], [10.085, 2.691, 10.505], [8.584, 0.428, 7.628], [2.684, 1.059, 10.661], [4.008, 3.692, 10.292], [1.393, 6.878, 11.609], [6.418, 3.913, 7.201], [10.377, 4.962, 6.668], [2.784, 7.264, 5.776], [4.717, 7.429, 10.824], [8.664, 9.394, 11.637], [8.689, 4.654, 11.414], [10.128, 2.021, 14.395], [0.256, 6.779, 8.998], [6.216, 2.513, 12.086], [7.651, 2.311, 11.314], [2.973, 2.084, 7.08], [9.538, 7.419, 9.88], [0.846, 8.879, 5.434], [0.637, 5.538, 12.081], [8.918, 4.305, 6.423], [0.321, 3.491, 14.687], [3.498, 0.316, 23.502], [10.117, 7.314, 22.039], [5.984, 2.065, 21.739], [8.624, 5.591, 19.444], [5.981, 5.564, 21.746], [1.956, 8.922, 18.169], [7.397, 3.998, 19.274], [9.925, 3.697, 19.799], [5.332, 3.945, 15.838], [1.976, 7.637, 15.565], [0.732, 9.062, 21.746], [2.219, 5.494, 17.861], [0.73, 5.565, 21.752], [0.834, 4.053, 18.161], [7.214, 9.517, 18.106], [2.204, 2.065, 23.131], [2.896, 9.101, 16.199], [8.746, 3.813, 23.507], [8.707, 2.07, 21.543], [9.604, 9.071, 17.57], [10.324, 3.635, 16.272], [3.46, 2.071, 21.547], [7.318, 2.134, 17.677], [10.117, 3.814, 22.036], [3.222, 2.116, 19.421], [5.202, 5.628, 18.004], [8.851, 1.955, 16.029], [8.545, 2.2, 19.335], [5.982, 9.063, 21.743], [0.52, 8.215, 11.87], [9.75, 1.642, 17.833], [3.458, 9.062, 21.55], [3.495, 3.814, 23.505], [8.704, 5.563, 21.55], [2.203, 5.563, 23.135], [3.478, 9.309, 19.466], [4.881, 7.378, 15.783], [8.672, 8.878, 19.459], [2.203, 9.063, 23.134], [0.826, 0.271, 18.06], [8.746, 0.317, 23.497], [8.744, 7.314, 23.509], [7.452, 9.062, 23.131], [9.863, 7.337, 19.951], [10.12, 0.314, 22.03], [6.305, 3.813, 23.556], [3.455, 5.563, 21.549], [7.454, 2.065, 23.127], [3.495, 7.313, 23.504], [4.87, 0.315, 22.032], [6.307, 0.316, 23.556], [1.055, 3.812, 23.562], [3.588, 5.438, 19.35], [7.452, 5.563, 23.134], [4.342, 7.373, 19.822], [5.792, 3.525, 17.825], [1.057, 0.315, 23.557], [1.054, 7.316, 23.566], [6.304, 7.315, 23.559], [4.349, 2.242, 17.778], [4.627, 0.385, 19.947], [9.548, 0.238, 19.861], [4.866, 3.814, 22.031], [8.706, 9.06, 21.548], [2.192, 3.894, 19.765], [2.081, 0.389, 19.67], [0.732, 2.066, 21.743], [4.867, 7.312, 22.033], [4.731, 3.774, 19.824], [5.84, 7.575, 17.668], [7.392, 7.153, 19.055], [1.701, 2.198, 17.955], [4.478, 9.021, 17.698], [6.014, 7.3, 14.431], [7.693, 3.255, 15.201], [4.632, 10.287, 13.213], [9.849, 0.183, 13.092], [6.962, 10.278, 10.764], [8.98, 5.66, 15.803], [3.032, 5.622, 15.294], [5.698, 8.814, 13.352], [7.02, 5.705, 14.719], [3.886, 10.357, 14.788], [9.815, 5.523, 17.92], [3.013, 2.045, 15.772], [1.557, 0.109, 16.264], [0.715, 7.247, 17.462]]}, "structure_after_r2SCAN": {"cell_angstrom": [10.5, 10.5, 29.0], "elements": "Si Si O O Si O O Si O Si Si Si O O O O Si Si O O O O Si O O O O O Si O Si O O O O O Si O Si O Si O O O O O O O O O Si O Si Si Si Si O Si O O O O O Si Si O O O O O O Si O Hf O Hf O O O O O O O O O Hf O Hf Hf O O O O O O Hf Hf O Hf Hf O O O O O O Hf Hf O Hf Hf Hf O O Hf O Hf O O Hf O Hf O O Hf Hf O Hf O O O O O O Hf O O O O Hf O Hf O O O Ti O Ti Na Na Na Na O O O O Na O Na", "tags": "011000010001101000101101010110100101011010111000000101110001111011010101222121111121211212211212111121122221112122212222222212112221112211221111111111111111111", "positions_angstrom": [[4.136, 7.156, 6.633], [7.424, 9.655, 16.684], [9.241, 4.873, 13.867], [8.192, 3.64, 8.951], [0.783, 10.255, 6.285], [3.46, 0.611, 9.317], [5.888, 6.121, 8.852], [3.965, 6.512, 11.908], [10.328, 5.417, 8.23], [1.398, 2.364, 6.778], [1.23, 7.497, 6.204], [6.008, 4.524, 14.806], [8.64, 7.107, 12.305], [1.045, 3.868, 6.354], [2.732, 2.75, 10.524], [9.166, 0.664, 9.15], [3.33, 0.616, 7.71], [4.938, 7.411, 9.248], [4.828, 6.337, 13.208], [4.761, 0.127, 7.17], [6.236, 3.852, 13.328], [1.271, 3.747, 14.314], [5.347, 4.935, 7.829], [3.266, 0.424, 11.915], [4.253, 4.158, 8.739], [5.751, 1.322, 12.905], [7.31, 9.97, 7.386], [1.419, 6.616, 10.104], [9.253, 8.246, 11.232], [4.71, 5.647, 6.514], [8.604, 3.425, 10.501], [0.608, 2.029, 8.159], [0.932, 1.259, 5.649], [1.092, 0.67, 10.398], [3.703, 7.352, 8.192], [3.614, 5.147, 11.132], [5.804, 9.42, 7.454], [5.267, 3.125, 10.95], [9.358, 5.658, 12.463], [8.168, 1.87, 7.004], [-0.0, 1.489, 9.548], [9.794, 10.191, 6.881], [7.546, 0.392, 15.679], [6.726, 8.331, 16.016], [2.634, 7.312, 12.343], [0.265, 6.257, 5.761], [1.03, 7.616, 7.833], [5.348, 8.243, 6.386], [2.071, 10.156, 7.303], [5.714, 8.797, 8.958], [7.937, 3.423, 7.378], [10.03, 2.66, 10.549], [8.584, 0.428, 7.628], [2.645, 1.118, 10.616], [3.948, 3.805, 10.311], [1.214, 7.096, 11.65], [6.418, 3.913, 7.201], [10.377, 4.962, 6.668], [2.784, 7.264, 5.776], [4.7, 7.495, 10.819], [8.389, 9.534, 11.283], [8.749, 4.841, 11.207], [9.282, 2.327, 14.269], [0.256, 6.779, 8.998], [6.195, 2.704, 12.202], [7.646, 2.495, 11.454], [2.973, 2.084, 7.08], [9.487, 7.507, 9.731], [0.846, 8.879, 5.434], [0.457, 5.856, 12.338], [8.918, 4.305, 6.423], [-0.266, 3.667, 14.553], [2.921, 0.537, 23.358], [9.541, 7.535, 21.894], [5.407, 2.286, 21.594], [8.109, 5.821, 19.292], [5.405, 5.785, 21.602], [1.301, 9.187, 18.064], [6.898, 4.256, 19.01], [9.379, 3.969, 19.709], [4.627, 4.244, 15.59], [1.406, 7.878, 15.413], [0.156, 9.284, 21.602], [1.698, 5.696, 17.716], [0.153, 5.786, 21.608], [0.298, 4.267, 18.078], [6.517, 9.703, 18.07], [1.628, 2.286, 22.986], [2.226, 9.385, 16.089], [8.169, 4.034, 23.363], [8.13, 2.291, 21.399], [8.908, 9.377, 17.417], [9.872, 3.819, 16.151], [2.883, 2.292, 21.402], [6.618, 2.073, 17.854], [9.541, 4.035, 21.891], [2.715, 2.338, 19.264], [4.675, 5.808, 17.885], [8.237, 2.238, 16.015], [7.942, 2.43, 19.262], [5.406, 9.284, 21.599], [0.318, 8.437, 11.734], [9.182, 1.99, 17.744], [2.882, 9.283, 21.406], [2.919, 4.035, 23.361], [8.127, 5.784, 21.406], [1.627, 5.784, 22.991], [2.869, 9.543, 19.33], [4.317, 7.477, 15.721], [8.065, 9.091, 19.327], [1.627, 9.284, 22.99], [0.22, 0.544, 17.999], [8.17, 0.538, 23.353], [8.168, 7.535, 23.364], [6.876, 9.284, 22.987], [9.298, 7.585, 19.802], [9.544, 0.536, 21.886], [5.728, 4.034, 23.412], [2.878, 5.784, 21.404], [6.878, 2.286, 22.983], [2.918, 7.534, 23.359], [4.294, 0.536, 21.888], [5.731, 0.537, 23.412], [0.478, 4.034, 23.418], [3.076, 5.625, 19.194], [6.876, 5.784, 22.989], [3.83, 7.602, 19.636], [5.317, 3.704, 17.59], [0.481, 0.536, 23.412], [0.478, 7.537, 23.422], [5.728, 7.536, 23.415], [3.793, 2.521, 17.591], [4.049, 0.591, 19.794], [9.041, 0.441, 19.712], [4.29, 4.035, 21.887], [8.13, 9.281, 21.404], [1.673, 4.113, 19.642], [1.518, 0.637, 19.564], [0.156, 2.287, 21.599], [4.291, 7.533, 21.888], [4.22, 3.963, 19.681], [5.199, 7.789, 17.628], [6.848, 7.351, 18.9], [1.161, 2.414, 17.844], [3.813, 9.234, 17.544], [5.549, 7.532, 14.496], [7.011, 3.806, 15.958], [4.39, 10.608, 13.363], [8.966, 0.864, 12.505], [6.208, 9.309, 11.27], [8.594, 5.943, 15.734], [2.478, 5.788, 15.215], [5.297, 9.046, 13.346], [6.622, 6.027, 14.837], [3.414, 10.623, 14.821], [9.332, 5.754, 17.796], [2.418, 2.276, 15.651], [0.879, 0.361, 16.158], [0.159, 7.48, 17.33]]}, "run_times": ["melt and quench of 2 cells with the learned potential PET-MAD, 64 runs (159 atoms): 2,550 to 6,234 s each on 4 vCPUs (AMD EPYC, Intel Xeon).", "r²SCAN relaxation, 128 runs (159 atoms): 99 to 938 s each on 16 vCPUs (AMD EPYC, Intel Xeon).", "HSE06 single point, 4 runs (159 atoms): 542 to 815 s each on 16 vCPUs (AMD EPYC, Intel Xeon)."]}